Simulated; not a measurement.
{"formula": "Ta3AlC2", "space_group": "P6_3/mmc", "property": "pair of antisites", "of": {"defect": "Al and Ta on each other's sites", "charge": 0}, "method": {"name": "r²SCAN supercell, relaxed in a fixed cell", "program": "dft", "known_error": "It wasn't checked against measurement; in seven tests a larger cell changed it by up to 0.34 eV, and may change it by more where the two atoms aren't neighbours or leave their sites."}, "notes": ["Two nearby atoms of unlike elements, from among Al and Ta, were exchanged in a supercell of 108 atoms that repeats every 9.3 Å, and all atoms were relaxed in the fixed cell.", "An element's sites are numbered in the order in which the structure lists them.", "The values leave out spin–orbit coupling."], "structure": {"cell": {"a": 3.087, "c": 19.203}, "sites": [["Ta", "2a", 0, 0, 0], ["Ta", "4f", "1/3", "2/3", 0.1342], ["Al", "2b", 0, 0, 0.25], ["C", "4f", "1/3", "2/3", 0.5682]], "relaxed_in": "r²SCAN", "starting_structure": "a measured one from the Crystallography Open Database"}, "values": {"energy_to_exchange_two_nearby_atoms_eV": 3.31}, "ground_state": {"method": "r²SCAN", "program": "dft", "energy_above_hull_meV_per_atom": 0, "magnetic_order": "none"}, "notes_on_the_results": {"notes": ["The cheapest pair is Al–Ta2 (2.85 Å), whose exchange takes 3.31 eV.", "The mean distance to the atoms that were nearest to each site goes from 2.97 to 2.96 Å with Ta on Al's site and from 2.19 to 2.14 Å with Al on Ta2's site.", "A learned potential (PET-OMat) gave DFT its first guesses, and found no other low minimum by pushing the atoms around this pair, leaving aside any in which it goes back. Also relaxed: Al–Ta1 (4.80 Å), 0.38 eV higher."]}, "run_times": {"this_property": ["The learned potential PET-OMat, relaxations of a supercell with an antisite pair (108 atoms, 2 defect positions): 32 s on 16 vCPUs (AMD EPYC).", "r²SCAN relaxation in a fixed cell, 3 runs (108 atoms, 18 k-points): from 4.5 min (5 steps) to 9.9 min (4 steps) on 16 vCPUs, summing to 22 min.", "r²SCAN single point, 5 runs (108 atoms): from 2.9 min (18 k-points, spin-polarised) to 42 min (147 k-points) on 16 vCPUs, summing to 70 min.", "r²SCAN single point, 2 runs (12 atoms): 3 s (162 k-points) and 7 s (1,323 k-points) on 4 vCPUs (AMD EPYC).", "Together these used 25 vCPU-hours.", "Its runs, timed or not, include those on the perfect crystal."]}}